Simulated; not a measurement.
{"formula": "C9H8ClCoN3O3", "space_group": "Cc", "property": "magnetic ground state among collinear orders", "method": {"name": "r²SCAN+rVV10", "program": "dft", "known_error": "On insulators without a U in our tests, it told rightly whether a magnet has a net moment or is an antiferromagnet in 124 of 135, missed measured ordered moments by 0.4 μB on average, and gave an order to 9 of 22 that really have none. Its competing phases and elements may have used one too. Put on one zero, their energies agreed within 0.13 meV per atom in nine of ten, but about one magnetic run in fifty ended in another state."}, "notes": ["The moments are spins alone, and a site's is that within a sphere whose radius is about 0.4 of its atom's shortest bond.", "A label such as O2 counts that element's sites, in the structure's order.", "Without a U, the gap in r²SCAN+rVV10 of a compound with moments on an open d shell can be several times too narrow."], "caution": "Some of these results are doubtful; see the notes after them.", "values": {"magnetic_order": "ferromagnetic", "kind_of_order_is_decided_in_this_method": false, "net_moment_μB_per_formula_unit": 3.0, "magnetisation_T": 0.13, "site_moments_μB": {"Co": 2.56, "O2": 0.04, "O3": 0.03, "N1": 0.03, "Cl": 0.05}, "list_of_orders": [{"order": "spins opposed in none of the Co–Co pairs at 5.35 Å, none at 6.04 Å and all at 8.55 Å", "energy_meV_per_magnetic_atom": -0.2}, {"order": "parallel spins", "energy_meV_per_magnetic_atom": 0}, {"order": "spins opposed in none of the Co–Co pairs at 5.35 Å, all at 6.04 Å and half at 8.55 Å", "energy_meV_per_magnetic_atom": 0.1}, {"order": "spins opposed in half of the Co–Co pairs at 5.35 Å, half at 6.04 Å and all at 8.55 Å", "energy_meV_per_magnetic_atom": 0.4}, {"order": "spins opposed in all of the Co–Co pairs at 5.35 Å, none at 6.04 Å and half at 8.55 Å", "energy_meV_per_magnetic_atom": 0.8}]}, "structure": {"cell": {"a": 8.592, "b": 19.261, "c": 6.638, "beta": 97.97}, "sites": [["Co", "4a", -0.0015, 0.2045, 0.0092], ["C", "4a", 0.0356, 0.4174, 0.1281], ["C", "4a", 0.0395, 0.0456, 0.9875], ["C", "4a", 0.0685, 0.3466, 0.1296], ["C", "4a", 0.1201, 0.0169, 0.4918], ["C", "4a", 0.205, 0.3065, 0.2238], ["C", "4a", 0.268, 0.1088, 0.0041], ["C", "4a", 0.2839, 0.0155, 0.5094], ["C", "4a", 0.3577, 0.0493, 0.0157], ["C", "4a", 0.3815, 0.0772, 0.5337], ["O", "4a", 0.0946, 0.2294, 0.739], ["O", "4a", 0.2002, 0.2417, 0.1903], ["O", "4a", 0.3113, 0.3387, 0.3346], ["N", "4a", 0.111, 0.1075, 0.9944], ["N", "4a", 0.3331, 0.1428, 0.4825], ["N", "4a", 0.4456, 0.1893, 0.5376], ["H", "4a", 0.0551, 0.0653, 0.4863], ["H", "4a", 0.0342, 0.2218, 0.6052], ["H", "4a", 0.1111, 0.4584, 0.1946], ["H", "4a", 0.1731, 0.2656, 0.7331], ["H", "4a", 0.232, 0.1598, 0.3988], ["H", "4a", 0.3218, 0.1597, 0.0062], ["H", "4a", 0.4127, 0.4528, 0.4798], ["H", "4a", 0.4841, 0.0536, 0.0279], ["Cl", "4a", 0.3958, 0.3261, 0.8208]], "relaxed_in": "r²SCAN+rVV10", "starting_structure": "a measured one from the Crystallography Open Database"}, "ground_state": {"method": "r²SCAN+rVV10", "program": "dft", "energy_above_hull_meV_per_atom": 202}, "notes_on_the_results": {"notes": ["By their coarse meshes of k-points, the list's energies can be several meV off.", "The magnetic order is undecided, since the lowest states are too close to rank with confidence. One of them has opposed spins and no net moment, and the values are for another.", "No state is clearly lower than this one, of those found from ten collinear starts. The list's distances and energies, per Co, are from rougher runs with fewer k-points, on the structure relaxed from parallel spins. With the full k-points, and relaxed only where that promised a gain, the best other state lies 0.2 meV per Co lower. That is so slight that parallel spins are shown by convention. The gap depends on the order: in r²SCAN+rVV10 and on the same k-points, another state, with opposed spins and no net moment, has a gap that is 0.07 eV wider. In the rougher runs, an opposed order at +0.9 meV per Co has a gap in r²SCAN+rVV10 that is 0.14 eV wider than parallel spins'. The list leaves out further states, from +0.4 up."]}}